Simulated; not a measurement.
{"formula": "ZnMnF4", "space_group": "P2_1/c", "property": "effective masses", "method": {"name": "r²SCAN+U without spin–orbit coupling or phonons, as the bare bands' conductivity masses, averaged over each edge's carriers at 300 K", "program": "The DFT code and BoltzTraP2 26.3.1"}, "notes": ["A carrier's mass is the harmonic mean over directions.", "The distance to the next band is the least at one k-point, among the states within 0.1 eV of the edge.", "The moments are held in their order, which a real crystal may have lost at 300 K. Another order, even of nearly the same energy, can halve or double a heavy mass.", "Values are capped at 50 mₑ. A heavier mass is only rough, and the interpolation's noise can make it far too light.", "These masses can depend strongly on the U, and with the same U two codes differed by a quarter in one of our tests. Real carriers in such a crystal may hop as small polarons, which are left out.", "The remaining notes are on the crystal's structure and ground state.", "In our tests on five chlorides and bromides, the gap in r²SCAN with a U was up to 1.5 eV too narrow. We have tested no fluoride, whose gap may be several eV too narrow.", "r²SCAN+U can choose the wrong magnetic order, or give one to a crystal that really has none."], "caution": "Some of these results are doubtful; see the notes after them.", "values": {"electron_mass_mₑ": 0.5, "electron_masses_by_direction_mₑ": {"at 6° from [101]": 0.48, "at 6° from [10−1]": 0.51, "along b": 0.52}, "electron_density_of_states_mass_mₑ": 0.5, "effective_density_of_conduction_states_at_300_K_per_cm3": 8.8e+18, "distance_to_the_next_conduction_band_of_its_spin_eV": 1.36, "hole_mass_mₑ": 19, "hole_masses_by_direction_mₑ": {"at 4° from [10−1]": 12, "along b": 17, "at 4° from [101]": "over 50"}, "hole_density_of_states_mass_mₑ": 18, "effective_density_of_valence_states_at_300_K_per_cm3": 1.9e+21, "distance_to_the_next_valence_band_of_its_spin_eV": 0.0}, "structure": {"cell": {"a": 5.746, "b": 4.818, "c": 5.751, "beta": 111.73}, "sites": [["Zn", "2a", 0, 0, 0], ["Mn", "2d", 0.5, 0, 0.5], ["F", "4e", 0.1423, 0.2031, 0.3387], ["F", "4e", 0.3416, 0.6808, 0.6387]], "relaxed_in": "r²SCAN+U (U = 1.7 eV on Mn)", "starting_structure": "a calculated one from the Alexandria database"}, "ground_state": {"method": "r²SCAN+U", "program": "dft", "energy_above_hull_meV_per_atom": 3, "magnetic_order": "antiferromagnetic"}, "notes_on_the_results": {"notes": ["Holes: 12.2 mₑ at 4° from [10−1], 17.1 along b and 66 at 4° from [101], with a harmonic mean of 19.3. Their density-of-states mass, with all bands and valleys, is 18.0 mₑ. At the edge's own wavevector, the next band of its spin lies 0.10 eV lower. Among the states within 0.1 eV of the edge, that vertical distance falls to zero.", "The magnetic cell is twice as large as the crystal's primitive cell. That folds the bands, so the next band can be the same one, brought from another wavevector."], "on_the_method": {"known_error": "We have no test on magnets or on bands as narrow as its holes', whose masses depend strongly on the functional and the U, and whose real carriers often hop as small polarons."}}, "run_times": {"this_property": ["r²SCAN+U single point with band energies, 5 runs (24 atoms, 128 k-points, spin-polarised): from 23 s (bands at 56 k-points) to 67 s (bands at 320 k-points) on 16 vCPUs (AMD EPYC), summing to 3.9 min.", "BoltzTraP2, band interpolation and Boltzmann transport (24 atoms, 10 bands, 315 irreducible k-points): 6 s on 4 vCPUs (AMD EPYC).", "Together these used 63 vCPU-minutes."]}}